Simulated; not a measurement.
{"formula": "SnS2", "space_group": "P-3m1", "property": "point defect", "of": {"defect": "S vacancy"}, "method": {"name": "HSE06 supercell at one k-point, with the atoms held where r²SCAN+rVV10 left them after a search in PBEsol, and corrected for its size", "program": "VASP 6.6.1, with our DFT code for the band gap and the permittivities, and pydefect 0.10.1 for the correction", "known_error": "Seven anion vacancies' levels were 0.5 eV from measured ones on average."}, "notes": ["Charges from +2 to 0 were calculated, in a supercell of 54 atoms whose images lie 11.0 Å apart. There, at one mean-value k-point, away from Γ, VASP relaxed eight defect structures with PBEsol, and then, with r²SCAN+rVV10, the best at each charge that the defect held. A relaxation stops, often at its first step in the second functional, once it is predicted to gain under 4 meV more in the first or 8 meV in the second, and that gain is counted. One that runs out of steps may have up to 50 meV left. The size correction (after Kumagai and Oba) uses a static permittivity of 5.6 to 17.0 by axis.", "VASP then ran HSE06 on three of the defect's structures and on the perfect cell, with the atoms held. Those are the states that were stable in r²SCAN or might become so, and the hybrid hasn't tested any other charge. The valence-band top is the perfect cell's highest level, moved by r²SCAN's step from its k-point to the true top, and the gap of 2.3 eV is HSE06's by our DFT code. These values leave out spin–orbit coupling, which hardly changes the ground state's gap.", "The remaining notes are on the crystal's structure and ground state.", "The gap in r²SCAN+rVV10 is typically 20 to 30% too narrow, by our tests."], "caution": "Some of these results are doubtful; see the notes after them.", "values": {"host_band_gap_eV": 2.32, "stable_charges": [2, 0], "further_charges_may_be_stable": true, "transition_levels": [{"charges": "+2/0", "above_valence_band_eV": 1.32, "below_conduction_band_eV": 1.0}]}, "structure": {"cell": {"a": 3.661, "c": 5.965}, "sites": [["Sn", "1a", 0, 0, 0], ["S", "2d", "1/3", "2/3", 0.2455]], "relaxed_in": "r²SCAN+rVV10", "starting_structure": "a measured one from the Crystallography Open Database"}, "ground_state": {"method": "r²SCAN+rVV10", "program": "our DFT code", "energy_above_hull_meV_per_atom": 0, "magnetic_order": "none"}, "notes_on_the_results": {"notes": ["As the Fermi level rises through the gap, the defect's charge goes from +2 to 0. (+2/0) lies 1.32 eV above the valence-band top and 1.00 eV below the conduction-band bottom. It takes more than one electron at once, but there the charge +1 lies 0.00 eV higher, so near that a negative U isn't shown. No negative state was found to be stable in the gap.", "Counting from the valence-band top, the study from r²SCAN+rVV10's energies, in the same gap, has (+2/+1) at 1.25 eV; (+1/0) at 1.35 eV.", "At a charge of +2, its 3 nearest Sn (at first 2.57 Å away) move about 0.25 Å outwards. At a charge of 0, its 3 nearest Sn (at first 2.57 Å away) move by up to 0.3 Å outwards and 0.5 Å inwards.", "No run was made at a negative charge, since the search stops where PBEsol shows no level of the defect's own for more electrons, so such a state isn't ruled out.", "The study in r²SCAN has these doubts, which the hybrid hasn't tested. With the Fermi level at the valence-band top, Sn on S's site and a distant vacancy of Sn together cost 3.4 eV less, so there this vacancy may turn into such a pair."]}, "run_times": {"this_property": ["Our DFT code, r²SCAN single point, 2 runs (3 atoms): 3 s (196 k-points) and 4 s (700 k-points) on 4 vCPUs.", "Our DFT code, r²SCAN single point with band energies, 4 runs (3 atoms): from 3 s (196 k-points, bands at 32 k-points) to 7 s (288 k-points, bands at 4 k-points) on 4 vCPUs, summing to 18 s.", "Our DFT code, HSE06 single point with band energies (3 atoms, 196 k-points, bands at 3 k-points): 13 s on 16 vCPUs (AMD EPYC).", "Our DFT code, r²SCAN DFPT Γ-point phonons, permittivity and Born charges with their ground state (3 atoms, 243 k-points, further k-points of its own for the field's response): 20 s on 4 vCPUs (AMD EPYC).", "pydefect, finite-size charge corrections, 8 runs: 2 to 3 s each on 4 vCPUs, summing to 20 s.", "Its runs, timed or not, include those on the perfect crystal, and the semilocal search for the defect's structures."]}}